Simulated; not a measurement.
{"formula": "SrPdO3", "space_group": "Pnma", "property": "spin–orbit splittings at the band edges", "method": {"name": "r²SCAN with spin–orbit coupling", "program": "dft", "known_error": "In our tests on 11 semiconductors with no atom heavier than tellurium, r²SCAN's split-off energies were typically 5% under the measured ones (in Carrier and Wei, arXiv:cond-mat/0403409), while its gaps are usually too narrow, and its spin splittings have had only one test against measurement (Sakano et al., arXiv:1205.3005)."}, "notes": ["The bands, and so the gap, were made self-consistent with spin–orbit coupling, with no atom moved.", "The crystal has an inversion, which with time reversal keeps every level twofold, so no band's spins are split."], "caution": "The crystal's structure or ground state is in some doubt; see the notes after the results.", "values": {"r²SCAN_gap_without_the_coupling_eV": 0.41, "r²SCAN_gap_with_the_coupling_eV": 0.41, "valence_top_at": "Γ", "conduction_bottom_at": "Γ", "valence_spin_splitting_meV": 0, "valence_spin_splitting_coefficient_α_eV_Å": 0, "conduction_spin_splitting_meV": 0, "conduction_spin_splitting_coefficient_α_eV_Å": 0}, "structure": {"cell": {"a": 5.595, "b": 7.906, "c": 5.59}, "sites": [["Sr", "4c", 0.0442, 0.25, 0.4918], ["Pd", "4a", 0, 0, 0], ["O", "4c", 0.4896, 0.25, 0.5783], ["O", "8d", 0.2059, 0.5393, 0.7051]], "relaxed_in": "r²SCAN", "starting_structure": "a calculated one from the Open Quantum Materials Database"}, "ground_state": {"method": "r²SCAN", "program": "dft", "energy_above_hull_meV_per_atom": 43, "magnetic_order": "none"}, "notes_on_the_results": {"notes": ["Without the coupling, neither edge is a threefold level that lies clear of the other bands, so no split-off energy is given.", "The remaining notes are on the crystal's structure and ground state.", "Another structure of this formula, one from OQMD in space group C222_1, lies 34 meV per atom below the crystal.", "In r²SCAN, a gap as narrow as this crystal's is often half the real one, or less."]}, "run_times": {"this_property": ["r²SCAN+SOC single point with band energies (20 atoms, 72 k-points, with a search for the band edges over many further k-points): 17 s on 16 vCPUs (AMD EPYC)."]}}